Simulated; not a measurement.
{"material": "amorphous SiO₂/largely crystalline HfO₂ with an oxide layer of 75% Cs and 25% Pb", "family": "dipole layers between amorphous silica and largely crystalline hafnia", "design": {"dopant": "Cs", "codopant": "Pb", "share": 25}, "added_cations_1e14_per_cm2": {"Cs": 5.44, "Pb": 1.81}, "method": "Learned potentials made this structure. NEP89 quenched the two films, and PET-MAD relaxed them, and then, with every mass set to 25 u, melted the middle of the stack at 5000 K, held it at 3200 K for 4.5 ps, cooled it to 1400 K in 9 ps and then to 100 K, and relaxed it. r²SCAN at 500 eV (PAW, Γ point, dipole correction) then relaxed it for up to 12 steps, towards 0.12 eV/Å. Atoms tagged 0 stayed where the potentials put them, and those tagged 2 moved as one body. The undoped stacks' and crystalline oxides' values were calculated beforehand in the DFT code, with the same PAW files. A threshold shift is the vacuum step of a blank, which is the same stack with a layer of HfO₂, less this stack's.", "check_against_measurements": "This method missed its check: for six elements, differences between mean shifts were 0.32 V off, where 0.25 was allowed and predicting no change gives 0.44. That supports a large change's direction, and not its size. The other quantities are unchecked. No measured shift was compared for Cs. No measured shift was compared for Pb.", "limits": "There is no silicon channel, gate metal or fixed charge, and the layer was put at the interface by hand. The potentials have no explicit long-range electrostatics. PET-MAD's energies favour large dipoles more than r²SCAN's do, so it probably exaggerates differences between layers. The slab's free faces can set its gap. The melt's height is fixed by an assumed volume for each oxide, which the added thickness mostly repeats.", "note": "This is one small glass. Its step scatters from glass to glass by 0.6 to 1.2 V, depending on the layer, so only the mean of many is a prediction. A state's shares are as the DFT code divides it among the atoms, and another division would give other shares.", "zero_of_the_shifts": "The blank only adds HfO₂ to HfO₂, which should shift nothing, yet its vacuum step lies 0.26 ± 0.05 V from that of the stack with no layer, for an unknown cause. So the zero of these shifts is unsure by about that much, and those from the blank were mostly more negative than the measured ones.", "threshold_shift_of_all_cells_V": {"mean": -2.036, "standard_error": 0.105, "cells": 127, "mean_from_the_stack_with_no_layer": -1.767}, "r2SCAN": {"vacuum_step_hafnia_less_silica_eV": 1.053, "slab_gap_eV": 3.035, "highest_filled_state_shares": {"O": 0.77, "Si": 0.0, "Hf": 0.05, "Cs": 0.01, "Pb": 0.17}, "lowest_empty_state_shares": {"O": 0.68, "Si": 0.27, "Hf": 0.0, "Cs": 0.04, "Pb": 0.01}, "threshold_shift_V": -2.476, "largest_force_left_eV_per_angstrom": 0.092, "dopants": {"Cs": {"effective_coordination_number": 4.55, "oxygen_bond_angstrom": 3.024, "share_of_its_oxygens_on_Si": 0.5, "share_of_its_oxygens_on_Hf": 0.5}, "Pb": {"effective_coordination_number": 4.09, "oxygen_bond_angstrom": 2.323, "share_of_its_oxygens_on_Si": 0.11, "share_of_its_oxygens_on_Hf": 0.89}}, "Si_O_Si_bridges": 46, "oxygens_on_one_Si": 4, "O_O_bonds": 0}, "structure_from_the_learned_potentials": {"cell_angstrom": [10.5, 10.5, 30.0], "elements": "O O Si O O O O O O Si Si O Si Si Si O O O Si O O O Si O O O Si Si O O Si O O O Si O Si O O Si O O O O O Si O Si O Si Si O O Si Si Si O O O O O Si O O O O Si Si O O O O Hf Hf O Hf O O Hf O Hf O O Hf Hf O Hf O Hf O O O O O O Hf O O O O O Hf O Hf O O Hf Hf O O Hf O O O O O O O O O Hf O O O O Hf O O Hf Hf Hf O O Hf O Hf Hf O O O O O Hf O Cs Pb O O Cs Cs Cs Cs O O Pb O Cs", "tags": "1000010001111101010001000001111010010001110111011001110010010001001010101112121211112221212222111111221111212121222121221211221211112222222211221111111111111", "positions_angstrom": [[5.444, 4.596, 9.995], [2.27, 1.735, 8.256], [4.449, 5.534, 6.058], [8.019, 7.15, 5.065], [8.524, 3.012, 6.29], [10.181, 5.193, 10.332], [5.318, 6.712, 5.317], [0.569, 9.319, 8.505], [6.514, 10.289, 7.556], [3.09, 0.841, 9.4], [2.236, 7.302, 12.075], [5.739, 8.575, 9.559], [3.733, 1.969, 14.357], [1.565, 2.849, 10.857], [6.81, 8.898, 8.373], [8.375, 2.938, 13.356], [5.598, 1.404, 5.692], [8.335, 9.061, 9.028], [6.651, 0.181, 5.957], [6.735, 7.722, 7.263], [9.37, 0.597, 7.709], [4.22, 1.361, 12.868], [8.494, 4.187, 7.402], [1.124, 5.967, 8.181], [9.398, 8.479, 6.756], [2.342, 7.92, 7.034], [1.857, 1.486, 6.668], [9.517, 3.719, 10.05], [4.537, 0.984, 10.147], [1.865, 3.5, 12.306], [7.41, 3.108, 12.148], [7.057, 4.287, 8.103], [2.276, 6.024, 13.249], [2.818, 5.676, 5.964], [5.484, 4.293, 8.447], [3.583, 3.686, 14.169], [4.62, 2.615, 6.19], [8.17, 0.663, 5.521], [8.886, 5.684, 6.986], [5.199, 8.322, 11.102], [1.164, 8.295, 12.637], [5.963, 6.889, 11.492], [1.88, 10.378, 6.436], [3.674, 8.013, 11.58], [4.919, 1.818, 15.463], [1.189, 5.473, 9.713], [4.791, 5.529, 7.653], [2.941, 4.547, 12.958], [5.598, 9.744, 11.84], [1.972, 9.331, 7.669], [1.638, 6.504, 6.714], [8.082, 3.527, 10.689], [2.372, 1.367, 14.877], [5.533, 5.298, 11.44], [9.27, 1.555, 6.386], [6.573, 7.714, 5.643], [1.833, 6.579, 10.652], [0.367, 1.914, 6.109], [4.869, 4.063, 5.458], [6.524, 1.773, 11.734], [4.868, 2.918, 7.792], [9.285, 6.987, 6.104], [3.149, 9.836, 8.661], [6.51, 4.48, 12.419], [9.59, 3.572, 8.43], [6.321, 9.27, 5.171], [5.192, 0.853, 11.678], [9.541, 9.507, 8.012], [2.15, 1.342, 10.669], [3.066, 2.214, 5.871], [1.967, 4.024, 9.79], [0.346, 6.641, 5.713], [4.93, 4.255, 20.788], [8.43, 4.277, 20.69], [8.363, 2.82, 19.142], [3.167, 0.665, 23.397], [8.885, 9.148, 15.901], [8.417, 9.756, 22.919], [4.908, 9.516, 20.783], [6.666, 7.351, 24.932], [10.224, 1.569, 19.51], [7.984, 8.417, 18.884], [8.4, 0.378, 19.567], [6.665, 1.674, 19.572], [10.167, 5.912, 23.409], [3.163, 4.538, 24.882], [8.42, 3.248, 24.505], [6.67, 8.349, 21.118], [4.918, 8.499, 24.503], [6.673, 3.157, 21.008], [1.418, 7.028, 23.116], [4.916, 1.783, 23.112], [4.918, 7.03, 23.114], [3.165, 9.788, 24.865], [1.478, 2.818, 19.176], [8.434, 9.4, 20.86], [10.25, 0.368, 21.247], [4.914, 8.123, 19.209], [10.16, 3.127, 20.902], [10.142, 8.38, 20.701], [10.166, 7.35, 24.931], [3.167, 5.911, 23.409], [3.211, 8.369, 21.174], [1.39, 4.285, 20.751], [6.505, 0.434, 21.215], [10.181, 5.609, 21.13], [6.666, 5.915, 23.406], [3.154, 1.683, 19.735], [10.171, 2.098, 24.925], [1.803, 5.5, 19.18], [8.417, 8.502, 24.504], [9.963, 0.786, 17.604], [8.422, 4.507, 22.926], [1.421, 1.782, 23.107], [1.413, 9.754, 22.918], [4.888, 2.823, 19.2], [6.669, 9.794, 24.875], [4.74, 0.338, 19.164], [4.922, 9.755, 22.919], [10.172, 4.54, 24.883], [1.438, 9.437, 20.742], [3.167, 2.095, 24.932], [6.625, 5.677, 21.292], [4.944, 5.63, 19.27], [4.913, 4.504, 22.926], [4.916, 3.247, 24.507], [6.867, 0.793, 17.473], [6.668, 4.541, 24.877], [3.245, 6.925, 19.716], [8.445, 9.997, 17.538], [6.601, 6.92, 19.651], [1.784, 8.176, 19.093], [8.416, 7.031, 23.114], [10.169, 0.663, 23.399], [6.667, 2.101, 24.928], [1.417, 8.498, 24.503], [6.667, 0.665, 23.4], [3.17, 7.348, 24.935], [10.166, 9.792, 24.874], [8.418, 1.782, 23.112], [3.232, 0.404, 21.293], [3.21, 5.662, 21.314], [1.42, 3.247, 24.505], [1.417, 4.503, 22.924], [1.918, 4.052, 16.655], [4.984, 0.005, 16.763], [10.468, 2.589, 10.725], [4.04, 5.027, 11.911], [1.451, 9.166, 16.203], [6.927, 3.711, 16.373], [9.991, 10.21, 11.447], [9.214, 6.589, 13.307], [1.548, 0.362, 19.34], [8.06, 5.579, 19.157], [10.236, 6.829, 19.025], [3.165, 3.151, 21.104], [10.069, 1.372, 14.755]]}, "structure_after_r2SCAN": {"cell_angstrom": [10.5, 10.5, 30.0], "elements": "O O Si O O O O O O Si Si O Si Si Si O O O Si O O O Si O O O Si Si O O Si O O O Si O Si O O Si O O O O O Si O Si O Si Si O O Si Si Si O O O O O Si O O O O Si Si O O O O Hf Hf O Hf O O Hf O Hf O O Hf Hf O Hf O Hf O O O O O O Hf O O O O O Hf O Hf O O Hf Hf O O Hf O O O O O O O O O Hf O O O O Hf O O Hf Hf Hf O O Hf O Hf Hf O O O O O Hf O Cs Pb O O Cs Cs Cs Cs O O Pb O Cs", "tags": "1000010001111101010001000001111010010001110111011001110010010001001010101112121211112221212222111111221111212121222121221211221211112222222211221111111111111", "positions_angstrom": [[5.436, 4.576, 9.988], [2.27, 1.735, 8.256], [4.449, 5.534, 6.058], [8.019, 7.15, 5.065], [8.524, 3.012, 6.29], [10.223, 5.194, 10.322], [5.318, 6.712, 5.317], [0.569, 9.319, 8.505], [6.514, 10.289, 7.556], [3.104, 0.841, 9.397], [2.275, 7.284, 12.05], [5.736, 8.566, 9.536], [3.822, 1.946, 14.256], [1.578, 2.841, 10.867], [6.81, 8.898, 8.373], [8.419, 2.986, 13.3], [5.598, 1.404, 5.692], [8.333, 9.052, 9.014], [6.651, 0.181, 5.957], [6.735, 7.722, 7.263], [9.37, 0.597, 7.709], [4.253, 1.417, 12.721], [8.494, 4.187, 7.402], [1.124, 5.967, 8.181], [9.398, 8.479, 6.756], [2.342, 7.92, 7.034], [1.857, 1.486, 6.668], [9.54, 3.73, 10.055], [4.579, 0.986, 10.074], [1.892, 3.519, 12.299], [7.434, 3.124, 12.108], [7.057, 4.287, 8.103], [2.304, 6.025, 13.233], [2.818, 5.676, 5.964], [5.484, 4.293, 8.447], [3.696, 3.682, 14.115], [4.62, 2.615, 6.19], [8.17, 0.663, 5.521], [8.886, 5.684, 6.986], [5.226, 8.315, 11.093], [1.205, 8.297, 12.564], [5.993, 6.881, 11.451], [1.88, 10.378, 6.436], [3.716, 8.01, 11.591], [5.037, 1.656, 15.276], [1.227, 5.459, 9.712], [4.791, 5.529, 7.653], [2.99, 4.55, 12.95], [5.64, 9.752, 11.788], [1.972, 9.331, 7.669], [1.638, 6.504, 6.714], [8.088, 3.576, 10.652], [2.423, 1.392, 14.692], [5.544, 5.297, 11.426], [9.27, 1.555, 6.386], [6.573, 7.714, 5.643], [1.915, 6.569, 10.609], [0.367, 1.914, 6.109], [4.869, 4.063, 5.458], [6.601, 1.761, 11.657], [4.868, 2.918, 7.792], [9.285, 6.987, 6.104], [3.149, 9.836, 8.661], [6.482, 4.446, 12.401], [9.59, 3.572, 8.43], [6.321, 9.27, 5.171], [5.253, 0.865, 11.6], [9.541, 9.507, 8.012], [2.176, 1.34, 10.662], [3.066, 2.214, 5.871], [1.985, 4.002, 9.774], [0.346, 6.641, 5.713], [5.468, 3.897, 20.213], [8.98, 3.932, 20.111], [8.926, 2.481, 18.555], [3.709, 0.296, 22.806], [9.094, 8.93, 15.234], [8.959, 9.387, 22.328], [5.436, 9.154, 20.201], [7.207, 6.982, 24.341], [10.753, 1.196, 18.967], [8.49, 8.07, 18.273], [8.91, 0.031, 19.006], [7.222, 1.35, 19.019], [10.708, 5.543, 22.818], [3.705, 4.169, 24.291], [8.962, 2.878, 23.914], [7.204, 7.984, 20.538], [5.46, 8.13, 23.912], [7.232, 2.807, 20.438], [1.96, 6.659, 22.525], [5.457, 1.414, 22.521], [5.459, 6.661, 22.523], [3.706, 9.419, 24.274], [1.984, 2.467, 18.594], [8.954, 9.041, 20.29], [10.785, -0.003, 20.661], [5.456, 7.774, 18.613], [10.698, 2.76, 20.342], [10.669, 8.032, 20.107], [10.707, 6.981, 24.34], [3.709, 5.542, 22.818], [3.754, 7.995, 20.586], [1.931, 3.923, 20.174], [7.022, 0.07, 20.619], [10.721, 5.256, 20.519], [7.208, 5.546, 22.815], [3.676, 1.345, 19.132], [10.712, 1.729, 24.334], [2.334, 5.151, 18.6], [8.959, 8.133, 23.912], [10.467, 0.354, 17.058], [8.964, 4.138, 22.335], [1.963, 1.413, 22.516], [1.954, 9.385, 22.327], [5.445, 2.466, 18.653], [7.211, 9.425, 24.284], [5.24, -0.026, 18.542], [5.464, 9.386, 22.328], [10.713, 4.171, 24.292], [1.987, 9.084, 20.161], [3.709, 1.726, 24.341], [7.163, 5.315, 20.698], [5.496, 5.264, 18.669], [5.454, 4.135, 22.335], [5.458, 2.878, 23.916], [7.377, 0.535, 16.908], [7.209, 4.172, 24.286], [3.786, 6.567, 19.124], [8.884, 9.67, 16.983], [7.133, 6.561, 19.077], [2.325, 7.828, 18.511], [8.957, 6.662, 22.523], [10.711, 0.294, 22.808], [7.209, 1.732, 24.337], [1.959, 8.129, 23.912], [7.209, 0.296, 22.809], [3.711, 6.979, 24.344], [10.708, 9.423, 24.283], [8.96, 1.413, 22.521], [3.769, 0.04, 20.681], [3.763, 5.294, 20.711], [1.961, 2.878, 23.914], [1.959, 4.134, 22.332], [1.503, 3.828, 16.224], [5.495, -0.321, 16.272], [10.478, 2.585, 10.727], [4.04, 5.072, 11.872], [1.936, 9.124, 15.75], [6.898, 3.706, 16.128], [9.838, 10.009, 11.469], [9.386, 6.582, 13.701], [2.073, 0.008, 18.754], [8.596, 5.236, 18.566], [10.783, 6.507, 18.46], [3.695, 2.785, 20.509], [10.157, 1.255, 14.438]]}, "run_times": ["melt and quench of 2 cells with the learned potential PET-MAD, 64 runs (157 atoms): 2,016 to 4,639 s each on 4 vCPUs (AMD EPYC, Intel Xeon).", "r²SCAN relaxation, 127 runs (157 atoms): 111 to 1,214 s each on 16 vCPUs (AMD EPYC, Intel Xeon).", "HSE06 single point, 4 runs (157 atoms): 427 to 659 s each on 16 vCPUs (AMD EPYC)."]}